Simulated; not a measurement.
{"formula": "Sc2GaS4", "space_group": "Fd-3m", "property": "electric field gradients and quadrupole couplings", "method": {"name": "r²SCAN", "program": "dft", "known_error": "In our tests on 74 crystals, 83 quadrupole couplings of various elements lay typically 10% from the measured ones, and within 25% four times in five, though small ones can be far off."}, "caution": "Some of these results are doubtful; see the notes after them.", "values": {"sites": null}, "structure": {"origin_choice": 2, "cell": {"a": 10.471}, "sites": [["Sc", "16c", 0, 0, 0], ["Ga", "8b", 0.375, 0.375, 0.375], ["S", "32e", 0.247, 0.247, 0.247]], "relaxed_in": "r²SCAN", "starting_structure": "a calculated one from the Alexandria database"}, "ground_state": {"method": "r²SCAN", "program": "dft", "energy_above_hull_meV_per_atom": 65, "magnetic_order": "none"}, "notes_on_the_results": {"notes": ["The gradients are for atoms at rest. Vzz is the tensor's principal value of largest size, in 10²¹ V/m², and η its asymmetry. C_Q is the size of eQVzz/h, for ⁴⁵Sc, which has spin 7/2 and Q = −220 mb (Stone, IAEA, INDC(NDS)-0833, 2021). None is given as a value, since a gradient at Sc didn't settle.", "The gradient at Sc didn't settle, since its Vzz of about +0.10 changes by 0.10 on a coarser mesh of k-points.", "Vzz at other sites: Ga 0 by symmetry, S +9.20.", "At another element's site that isn't called unsure, a coarser mesh of k-points may change the gradient by up to a quarter, or by 0.04 × 10²¹ V/m² where it is small."]}, "run_times": {"this_property": ["r²SCAN single point with electric field gradients, 2 runs (14 atoms): 11 s (7×7×7 k-mesh) and 16 s (9×9×9 k-mesh) on 4 vCPUs (AMD EPYC)."]}}